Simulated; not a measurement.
{"formula": "TlAgB2Cl8", "space_group": "R-3", "property": "electric field gradients and quadrupole couplings", "method": {"name": "r²SCAN+rVV10", "program": "dft", "known_error": "In our tests on 74 crystals, 83 quadrupole couplings of various elements lay typically 10% from the measured ones, and within 25% four times in five, though small ones can be far off."}, "notes": ["The gradients are for atoms at rest. Vzz is the tensor's principal value of largest size. A coupling is the size of eQVzz/h, for the isotope's tabulated quadrupole moment Q (Stone, IAEA, INDC(NDS)-0833, 2021). A site's number counts its element's sites in the structure's order.", "Spin–orbit coupling is left out, which can move the gradients at and beside Tl. In our tests it moved some heavy elements' by next to nothing, and Bi's in Bi₂Se₃ by over half.", "We haven't compared a gradient at Tl with measurement, so the known error doesn't cover it.", "The remaining notes are on the crystal's structure and ground state.", "r²SCAN+rVV10 puts Cu's and Ag's filled d levels too high, so such a compound's gap is typically 1 to 2 eV too narrow, and can close.", "With spin–orbit coupling a gap in r²SCAN+rVV10 is usually too narrow, so it needn't be nearer the real one than the gap without."], "values": {"sites": {"Tl": {"Vzz_1e21_V_per_m2": -1.11, "asymmetry": 0.0}, "Ag": {"Vzz_1e21_V_per_m2": -1.33, "asymmetry": 0.0}, "B": {"Vzz_1e21_V_per_m2": -0.125, "asymmetry": 0.0, "isotope": "11B", "quadrupole_coupling_size_MHz": 0.123, "highest_NQR_line_MHz": 0.062}, "Cl1": {"Vzz_1e21_V_per_m2": 21.3, "asymmetry": 0.0, "Vzz_axis": "along c (towards a neighbouring B)", "isotope": "35Cl", "quadrupole_coupling_size_MHz": 42.1, "highest_NQR_line_MHz": 21.1}, "Cl2": {"Vzz_1e21_V_per_m2": 21.2, "asymmetry": 0.3, "Vzz_axis": "towards a neighbouring B", "isotope": "35Cl", "quadrupole_coupling_size_MHz": 41.9, "highest_NQR_line_MHz": 21.3}}}, "structure": {"cell": {"a": 5.979, "c": 26.042}, "sites": [["Tl", "3a", 0, 0, 0], ["Ag", "3b", 0, 0, 0.5], ["B", "6c", 0, 0, 0.2527], ["Cl", "6c", 0, 0, 0.3237], ["Cl", "18f", 0.0233, 0.3056, 0.7708]], "relaxed_in": "r²SCAN+rVV10", "starting_structure": "a calculated one from the Alexandria database"}, "ground_state": {"method": "r²SCAN+rVV10", "program": "dft", "energy_above_hull_meV_per_atom": 4, "magnetic_order": "none"}, "notes_on_the_results": {"notes": ["By Löwdin's projections, Cl1's p orbital along the axis of Vzz holds 1.48 electrons, and the two across it 1.88 each on average; Cl2's p orbital along the axis of Vzz holds 1.49 electrons, and the two across it 1.90 each on average. These counts move charge from anions to cations, so they compare only between sites with like neighbours, and to about 0.03 electron. In our tests such counts followed large changes of a gradient, but not always those of about 10%."]}, "run_times": {"this_property": ["r²SCAN+rVV10 single point with electric field gradients (12 atoms, 196 k-points): 7 s on 16 vCPUs (Intel Xeon).", "r²SCAN+rVV10 single point (12 atoms, 196 k-points): 10 s on 16 vCPUs (Intel Xeon).", "Together these used 4.5 vCPU-minutes."]}}